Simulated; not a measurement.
{"film": "IrAl", "face": "IrAl(110)", "precursor": "Ir(CH2CHCH2)(CO)3", "co_reactants": ["AlH3(N(CH3)3)"], "about": "A calculated cycle of thermal atomic layer deposition (ALD), in growth on one face of the film itself, so it says nothing of nucleation on another material. Its values are calculated, and use a measurement only where they say so. The precursor and the process may never have been tried, and volatility wasn't calculated. * marks an adsorbed species, (g) a gas and (s) a solid. Formulas show which atoms are joined, and no multiple bonds.", "caveat": "In rev-vdW-DF2's tests of this slab with Cl, CO and an adatom, a finer k-mesh than the energies' moved an energy of adsorption by up to 0.04 eV (2.2%), a wider cell (where the site was the same) by 0.02 eV (1.0%), and more held layers by 0.08 eV (4.1%), where the percentages are of those energies' mean size.", "series": ["Thermal ALD on IrAl(110) with AlH3(N(CH3)3), in which the metal's precursor changes", "Thermal ALD on IrAl(110) from Ir(CH2CHCH2)(CO)3, in which the co-reactant changes", "Thermal ALD from Ir(CH2CHCH2)(CO)3 and AlH3(N(CH3)3), in which the film or its face changes"], "conditions": "Ir(CH2CHCH2)(CO)3 at 10 Pa for 2 s, then AlH3(N(CH3)3) at 100 Pa for 10 s, each followed by 5 s in vacuum.", "method": {"slab": "The slab was cut from the crystal at rev-vdW-DF2's lattice (a = 3.006 Å), and is 6.5 Å thick, with its lowest 50% of atoms held and Al and Ir outermost. In rev-vdW-DF2 it had the lowest surface energy, by only 1 to 3%, of 8 endings of 5 low-index faces that aren't polar, each in its smallest cell, at chemical potentials midway between those of the film's equilibria with its two neighbouring solids.", "dft": "Plane-wave PAW DFT in our DFT code. Each adsorbed fragment and each step was calculated alone on a slab about 11 to 14 Å wide. Learned potentials proposed poses and paths, and rev-vdW-DF2 gave the structures and the adsorbates' harmonic vibrations. r²SCAN+rVV10, optB88-vdW and RPBE are single points on those. optB88-vdW is close kin to rev-vdW-DF2, so their agreement shows little. RPBE has no dispersion, and can leave a molecule unbound on those structures, which acts as a false barrier to its landing, so its kinetics means little for bulky precursors.", "network": "The steps were listed by rule: the loss of each ligand, the scissions of small fragments, chosen transfers of H and of ligands, and the ways to volatile products. A step outside that list may be faster. A metal complex or silane that any of our cycles doses is taken only in the pose in which it lands, even where a step makes it on the face. Some have a form that is lower by 0.2 to about 2 eV, so such a step can be far too slow. A larger ligand breaks down only by the one or two routes that a rough search with the learned potential PET-MAD found easiest, and takes H in one order. That choice matters: for one Ru precursor, adding other cycles' carbon fragments cut the growth 7 to 600 times, and the precursor's own deposition thousands of times. The co-reactant by itself runs on all this cycle's steps, which depend on the precursor's ligands, so its own deposit, and whether growth counts as self-limited, can differ greatly between cycles on one face.", "rates": "Harmonic transition-state theory, on the adsorbates' own modes less a saddle's lowest, with those under 50 cm⁻¹ raised to that, and ideal gases with their full entropy. There's no tunnelling, and equivalent paths count once. Diffusion and a molecule's landing in its adsorbed state are assumed to have no barrier. An atom joins or leaves a solid, with no barrier, as a bare adatom. On a flat face a lone one usually lies well above the solid, so the last ligand may leave more easily at a real step or island. A metal atom can also do so with one of the face's O, as at a kink, and in a further run with one halogen. Either can give etching, which may or may not be real. Where DFT's layers of a compound film's own elements, or of Al or Zn, gather into islands, atoms also pass straight between those and the solids, which can speed etching as well as growth, though a step's values are a lone adatom's. Other atoms first have to leave theirs.", "simulation": "Our own mean-field rate equations, with 15 sites a nm² and nothing fitted to measurements, ran from the clean face for up to 100 cycles. Residues can go on building up for thousands, so even a growth that isn't marked as still changing may later fall, or stop. By-products never return, one with a metal, Si or B but no C or H leaves no faster than its vapour pressure in that functional allows (where it isn't also a reactant, and the calculated solids and 100 Pa of O2 can make it up; RPBE's is often many powers of ten above the others', and can give false etching), and the face keeps its structure. In a cycle, residues stay on top and block the face, and a solid that their chemical potentials favour is only noted. The precursor was also run by itself, on the steps that all its cycles on this face share, and once more with its metal's carbides, nitrides, oxides and phosphides free to grow and one atomic layer of the film within reach. Any carbon of its own can also become graphite, with no barrier, in a third such run, and in no other. In those three its own O, and its N except on a nitride, are crowded as its other fragments are. No other solid has a surface of its own, so the model can miss the growth of an oxide that ends a real window. The cycles ended sooner only where they repeated exactly, or were very slow to integrate. Any others are marked as still changing if their deposit varied by over 5% plus 0.005 atoms a nm² in the last 30, unless they swing. A swing's mean can depend on the time steps. The metal and each calculated compound of the film's two elements can grow, with no barrier to nucleation or to mixing, though a bare metal atom reaches a compound only through its pure solid, and one atomic layer of the earlier film can react in each cycle, or in the whole of a reactant's run by itself. Many windows rest on that depth. Bare foreign adatoms that are under 1e-20 a site name no solid, unless the face also holds islands of them, or bare carbon chains.", "crowding": "A fragment's binding weakens as in DFT's layers of it, or of one with the same two or more atoms other than H, and steeply beyond the densest, which a small cell can make too sharp for a large ligand. Any other, and NH3, is raised by the layer's spreading pressure times its van der Waals footprint, and if it's volatile by at most its binding. Any attraction in DFT's layers is left out, unless single atoms gather into islands. A gas with a calculated vapour pressure counts as volatile above 1e-4 Pa, a sharp switch that can itself start or stop the growth. Only this cycle's own layers lend their curves, so another cycle on this face may crowd the same fragment differently. A molecule that may lie on top of the layer takes almost no room, so one that evaporates slowly can pile up past a layer. A metal complex's saddle is raised as its reactants are, and any other by the mean of its two sides. There are no hydrogen bonds between unlike species, so NH3 and H2O are hindered too much. In 5678 of our rev-vdW-DF2 calculations of a fragment or a saddle in a layer of another, made after this rule was chosen, the mean rise was 0.52 eV, and 0.80 eV by this rule, whose mean error was 0.50 eV (77% of the rises' mean size). 40% of those layers were of O, CO, Cl or F, and 75% on pure metals. A full layer can jam, since a step's products need their whole size in it, which can give a false lack of growth. Growth can be very sensitive to those sizes: making one residue 7% smaller cut one cycle's a hundredfold, and giving fragments that differ only in H their own sizes, in place of one, moved some onsets by over 200 K, in several functionals alike. The model also assumes that H crowds only H, that bare metal atoms crowd only each other, that a co-reactant's own O, N, halogen, Si, B, Al or Zn species crowd only each other (but for O beside a halide or oxide precursor), and that all the rest crowd each other. In DFT's layers those groups do crowd each other. The assumption stands in for a real layer's defects and for reactions on top of it, so the groups' amounts can add up to more than a real face holds. One further run has a single group. Where a layer was calculated in two cells, and its lone fragment binds more strongly in the wider one than in the narrower, that gain is left out, as is any smaller repulsion. Once off its Al, the alane's amine is crowded with the precursor's residues, on its own layer's curve, but is raised by at most its binding."}, "checks_against_measurements": ["This model missed our pass mark against published processes (70% of each outcome right, and temperatures within 50 K, better than guessing their median and 75% in order). So did an earlier version, whose cases guided its changes. It ran at its own doses, on flat faces, and is fitted to no case, but wasn't built blind to any. Growth counted, self-limited or not, at any temperature that the paper tried, unless one foreign solid stayed favoured. The figures are rev-vdW-DF2's. Its new cases are too few for a pass. Of 6 processes that grew the metal, it grew it in 3, but all of those are just old cases with one more dose. In 6 that grew an oxide or a nitride, it grew no metal, but nothing else either. For 7 precursors, its temperatures of decomposition were a mean 219 K from the published ones (42% of the absolute temperature; +162 K with its sign), or 120 K (23%; +40 K) if their carbon can become graphite, against 85 K for guessing their median. Many of the published ones are only upper bounds, and one is disputed. On the old cases, which are no test of the changes, it grew the metal in 19 of the 24 that did (RPBE in 4, and rev-vdW-DF2 in 2 if every adsorbate crowds every other), and wrongly in 3 of the 11 that didn't. It was off by 78 K (16%; +58 K) in 18 lowest reported temperatures of growth, against 47 K for guessing, and by 267 K (50%; +255 K) in 8 of decomposition, or 126 K (24%; +37 K) with graphite, against 86 K. Temperatures outside 50 to 650 °C count as those ends, and without graphite 9 of the 15 precursors didn't decompose below 650 °C. Most of the processes that grew the metal burn the ligands of Ru, Rh or Ir, and none confirms the model's growth from a chloride, or of a silicide or an aluminide.", "Against the tabulated enthalpies of 26 whole reactions of 12 precursors (halides, carbonyls and RuO₄), for each molecule of precursor, the mean absolute error was 1.57 eV (47% of the mean size) in rev-vdW-DF2, 1.59 (47%) in r²SCAN+rVV10, 1.94 (57%) in optB88-vdW and 1.76 (52%) in RPBE. Every one was too far uphill in every method, so the methods' spread doesn't show this error. VASP repeated three of them in all but RPBE, and was a further 0.05 to 0.36 eV uphill (2% to 13% of the error). In rev-vdW-DF2, 93 differences between them of over 0.3 eV (5.1 on average) were 15% off, and 95% had the right sign. So rev-vdW-DF2 missed our pass mark (0.5 eV and 15%). For 3 that burn two precursors' ligands, the mean absolute error was 5.53 eV (8.9% of the mean size) in rev-vdW-DF2, 4.46 (7.1%) in r²SCAN+rVV10, 5.67 (9.1%) in optB88-vdW and 4.88 (7.8%) in RPBE. So rev-vdW-DF2 missed our pass mark (the same).", "Against 15 barriers of small molecules on Ru, Rh, Ir and NiAl, derived from measurements (three are those of functionals that match molecular beams, one of them RPBE), the mean absolute error was 0.41 eV (46% of the mean size) in rev-vdW-DF2, 0.50 (55%) in r²SCAN+rVV10, 0.35 (39%) in optB88-vdW and 0.16 (18%) in RPBE. On average rev-vdW-DF2 put the 7 from the gas 0.56 eV (77%) too low, the 5 splittings on the surface 0.29 eV (31%) too low and the 3 recombinations 0.28 eV (22%) too high. In rev-vdW-DF2, 29 differences between them of over 0.2 eV (0.87 on average) were 58% off, and 86% had the right sign. So rev-vdW-DF2 missed our pass mark (0.2 eV and 25%, with differences under 50% off and 85% right in sign). RPBE met it. Trends between faces are barely tested. No measured case had a halogen, a precursor or a large ligand, or was on Mo or a silicide.", "Against 9 binding energies of H, O and small molecules on Ru, Rh and Ir, derived from measurements, the mean absolute error was 0.33 eV (29% of the mean size) in rev-vdW-DF2, 0.49 (43%) in r²SCAN+rVV10, 0.33 (29%) in optB88-vdW and 0.29 (25%) in RPBE. In rev-vdW-DF2, all of them were too strong. RPBE's error is mostly that of NH₃ and two alkanes, which it binds too weakly or not at all. In rev-vdW-DF2, 7 differences between them of over 0.2 eV (0.61 on average) were 25% off, and 100% had the right sign. So rev-vdW-DF2 missed our pass mark (0.2 eV and 25%, with differences under 50% off and 85% right in sign). Trends between faces are barely tested. No measured case had a halogen, a precursor or a large ligand, or was on Mo or a compound."], "this_network": {"fragments": 87, "steps": {"with a saddle": 135, "with an estimated top": 4}, "layers": 20}, "how_steps_are_given": "Each functional's list is the reaction energy and the barrier (electronic, in eV), and log10 of the rate constant per second at 200, 300 and 400 °C. All are for the bare face, and count from reactants that lie apart, so crowding changes them. A rate is the constant times each reactant's coverage, and a landing's is for one site at its dose's pressure. The bonds and the prefactor are rev-vdW-DF2's, and the prefactor goes with the electronic barrier at 300 °C. The lists of fastest steps rank only scissions, chosen transfers and desorption, and not additions or most other reverse steps, which may be faster.", "cycle": {"simulation": "rev-vdW-DF2's at 225 °C", "outcome": "the cycles deposit an excess of the co-reactant's metal, off the film's composition, with solid C favoured; the co-reactant by itself, from the clean face, goes on depositing its own metal", "its last cycle's balance for each Ir atom, to two figures, without traces but with side reactions, which an endless supply of gas can make huge": "Ir(CH2CHCH2)(CO)3(g) + 7600 AlH3(N(CH3)3)(g) → 0.49 Ir2Al9(s) + 0.019 IrAl3(s) + 7600 Al(s) + 0.71 AlH2(CH2CHCH2)(g) + 7600 N(CH3)3(g) + 0.21 CH3CHCH2(g) + 0.069 C2H2(g) + 0.11 HCN(g) + 3 CO(g) + 11000 H2(g) + 0.27 CH4(g)", "doubt": "For its gases to leave at 225 °C, the model's crowding has to weaken their binding: AlH2(CH2CHCH2)'s by at least 1.8 eV. On a real face they may stay, or react in another way.", "route": "One closed route along that cycle's net flows, for one unit of Ir2Al9. Others run beside it, so its net reaction needn't be the balance.", "net": {"reaction": "2 Ir(CH2CHCH2)(CO)3(g) + 11 AlH3(N(CH3)3)(g) → Ir2Al9(s) + 2 AlH2(CH2CHCH2)(g) + 11 N(CH3)3(g) + 6 CO(g) + 29/2 H2(g)", "electronic energy, and free energy at 200, 300 and 400 °C with each gas at 1 bar, in eV": {"rev-vdW-DF2": [-0.21, -13.54, -16.09, -18.65], "r²SCAN+rVV10": [0.15, -13.18, -15.73, -18.29], "optB88-vdW": [1.22, -12.11, -14.66, -17.22], "RPBE": [-2.72, -16.05, -18.6, -21.16]}, "agreement": "The functionals agree on the sign at 300 °C, where they differ by up to 3.94 eV, or 24% of its mean size.", "by_other_methods": {"about": "Enthalpy at 298 K, partly from measurement. The gases and the solid's free atoms are in each method, in Gaussians, with rev-vdW-DF2's vibrations. The atoms condense by their elements' measured enthalpies of sublimation (CRC Handbook, 2000), and a compound forms from its elements in rev-vdW-DF2. It has no spin–orbit coupling, whose lowering of a heavy atom would put deposition further downhill. No rate or simulation uses it. Against the tabulated enthalpies of 12 reductions of gaseous halides and oxides by H₂, the mean absolute error was 0.46 eV (20% of the mean size) in ωB97M-V, 0.55 (23%) in ωB97M(2) and 0.35 (15%) in CCSD(T). So ωB97M-V missed our pass mark (0.5 eV and 15%). On the 26 reactions by which the slabs' methods were checked, the mean absolute error was 0.72 eV (21% of the mean size) in ωB97M-V, 0.85 (25%) in ωB97M(2) and 0.32 (9.4%) in CCSD(T). On the 3 that burn ligands, the mean absolute error was 1.68 eV (2.7% of the mean size) in ωB97M-V, 1.68 (2.7%) in ωB97M(2) and 0.32 (2.1%) in CCSD(T) (on the 1 that gave a value). No scored case had Rh or Ir.", "enthalpy_at_25_°C_eV": {"CCSD(T)": -0.34, "ωB97M-V": -0.43, "ωB97M(2)": 1.42}}}, "doses": [{"dose": "Ir(CH2CHCH2)(CO)3", "sum": "2 Ir(CH2CHCH2)(CO)3(g) + 11 Al* → Ir2Al9(s) + 2 Al(CH2CHCH2)* + 6 CO(g)", "steps": [{"step": "Ir(CH2CHCH2)(CO)3(g) → Ir(CH2CHCH2)(CO)3*", "times": "2", "rev-vdW-DF2": [-3.61, 0.0, 3.7, 3.6, 3.6], "r²SCAN+rVV10": [-4.06, 0.0, 3.7, 3.6, 3.6], "optB88-vdW": [-3.5, 0.0, 3.7, 3.6, 3.6], "RPBE": [-1.69, 0.0, 3.7, 3.6, 3.6]}, {"step": "Ir(CH2CHCH2)(CO)3* → Ir(CO)3* + CH2CHCH2*", "times": "2", "rev-vdW-DF2": [-0.46, 0.47, 9.1, 10.0, 10.6], "r²SCAN+rVV10": [-0.47, 0.56, 8.2, 9.2, 9.9], "optB88-vdW": [-0.42, 0.36, 10.3, 10.9, 11.4], "RPBE": [-0.65, 0.27, 11.2, 11.7, 12.1], "bonds_at_the_saddle": "Ir–C 3.47 Å", "log10_prefactor": 14.1}, {"step": "Ir(CO)3* → Ir(CO)2* + CO*", "times": "2", "rev-vdW-DF2": [-0.51, 0.12, 11.4, 11.6, 11.8], "r²SCAN+rVV10": [-0.62, 0.09, 11.7, 11.9, 12.0], "optB88-vdW": [-0.56, 0.11, 11.5, 11.7, 11.9], "RPBE": [-0.68, 0.1, 11.6, 11.8, 12.0], "bonds_at_the_saddle": "Ir–C 2.55 Å", "log10_prefactor": 12.7}, {"step": "Ir(CO)2* → Ir(CO)* + CO*", "times": "2", "rev-vdW-DF2": [0.03, 0.57, 6.6, 7.6, 8.3], "r²SCAN+rVV10": [0.0, 0.54, 6.9, 7.8, 8.5], "optB88-vdW": [0.04, 0.63, 5.9, 7.1, 7.8], "RPBE": [0.02, 0.74, 4.8, 6.1, 7.0], "bonds_at_the_saddle": "Ir–C 2.59 Å", "log10_prefactor": 12.6}, {"step": "Al* + CH2CHCH2* → Al(CH2CHCH2)*", "times": "2", "rev-vdW-DF2": [0.18, 0.85, 3.9, 5.4, 6.5], "r²SCAN+rVV10": [0.14, 0.88, 3.7, 5.2, 6.3], "optB88-vdW": [0.12, 0.84, 4.1, 5.5, 6.6], "RPBE": [0.08, 0.95, 2.9, 4.6, 5.8], "bonds_at_the_saddle": "Al–C 2.99 Å", "log10_prefactor": 12.9}, {"step": "Ir(CO)* → Ir* + CO*", "times": "2", "rev-vdW-DF2": [0.16, 0.66, 5.6, 6.8, 7.7], "r²SCAN+rVV10": [0.14, 0.62, 6.0, 7.2, 8.0], "optB88-vdW": [0.18, 0.73, 4.9, 6.2, 7.2], "RPBE": [0.21, 0.85, 3.6, 5.1, 6.2], "bonds_at_the_saddle": "Ir–C 2.38 Å", "log10_prefactor": 12.6}, {"step": "CO* → CO(g)", "times": "6", "rev-vdW-DF2": [2.19, 2.19, -6.7, -2.8, -0.1], "r²SCAN+rVV10": [2.42, 2.42, -9.0, -4.7, -1.7], "optB88-vdW": [2.11, 2.11, -5.8, -2.0, 0.6], "RPBE": [1.85, 1.85, -3.1, 0.2, 2.5], "log10_prefactor": 16.5}, {"step": "Ir* → Ir(s)", "times": "2", "reaction_energy_eV": {"rev-vdW-DF2": -1.71, "r²SCAN+rVV10": -1.82, "optB88-vdW": -1.55, "RPBE": -1.53}}, {"step": "2/9 Ir(s) + Al* → 1/9 Ir2Al9(s)", "times": "9", "reaction_energy_eV": {"rev-vdW-DF2": 0.24, "r²SCAN+rVV10": 0.26, "optB88-vdW": 0.23, "RPBE": 0.05}}]}, {"dose": "AlH3(N(CH3)3)", "sum": "11 AlH3(N(CH3)3)(g) + 2 Al(CH2CHCH2)* → 2 AlH2(CH2CHCH2)(g) + 11 Al* + 11 N(CH3)3(g) + 29/2 H2(g)", "steps": [{"step": "AlH3(N(CH3)3)(g) → AlH3(N(CH3)3)*", "times": "11", "rev-vdW-DF2": [-3.66, 0.0, 4.9, 4.9, 4.9], "r²SCAN+rVV10": [-4.23, 0.0, 4.9, 4.9, 4.9], "optB88-vdW": [-3.49, 0.0, 4.9, 4.9, 4.9], "RPBE": [-2.75, 0.0, 4.9, 4.9, 4.9]}, {"step": "AlH3(N(CH3)3)* → AlH2(N(CH3)3)* + H*, with no saddle by assumption", "times": "11", "note": "Many starts of AlH3(N(CH3)3)* fell apart as they relaxed on the learned potential PET-MAD, so the simulation lets it split and rejoin with no saddle, beside any path that has one. DFT didn't test that.", "reaction_energy_eV": {"rev-vdW-DF2": -0.14, "r²SCAN+rVV10": -0.12, "optB88-vdW": -0.15, "RPBE": -0.15}}, {"step": "AlH2(N(CH3)3)* → AlH(N(CH3)3)* + H*", "times": "11", "rev-vdW-DF2": [-0.18, 0.2, 11.4, 11.7, 11.9], "r²SCAN+rVV10": [-0.31, 0.22, 11.2, 11.5, 11.8], "optB88-vdW": [-0.06, 0.23, 11.1, 11.4, 11.7], "RPBE": [-0.17, 0.2, 11.4, 11.7, 11.9], "bonds_at_the_saddle": "Al–H 3.03 Å", "log10_prefactor": 13.5}, {"step": "AlH(N(CH3)3)* → Al(N(CH3)3)* + H*", "times": "11", "rev-vdW-DF2": [-0.32, 0.08, 12.7, 12.8, 12.9], "r²SCAN+rVV10": [-0.31, 0.09, 12.6, 12.7, 12.8], "optB88-vdW": [-0.32, 0.1, 12.5, 12.7, 12.8], "RPBE": [-0.35, 0.05, 13.0, 13.1, 13.1], "bonds_at_the_saddle": "Al–H 2.85 Å", "log10_prefactor": 13.5}, {"step": "Al(N(CH3)3)* → Al* + N(CH3)3*", "times": "11", "rev-vdW-DF2": [0.47, 1.15, 1.6, 3.7, 5.1], "r²SCAN+rVV10": [0.67, 1.42, -1.2, 1.4, 3.1], "optB88-vdW": [0.4, 1.1, 2.2, 4.1, 5.5], "RPBE": [0.79, 1.13, 1.8, 3.9, 5.3], "bonds_at_the_saddle": "Al–N 3.55 Å", "log10_prefactor": 13.8}, {"step": "N(CH3)3* → N(CH3)3(g)", "times": "11", "rev-vdW-DF2": [1.11, 1.11, 5.9, 7.8, 9.0], "r²SCAN+rVV10": [1.22, 1.22, 4.8, 6.8, 8.2], "optB88-vdW": [1.21, 1.21, 4.9, 6.9, 8.3], "RPBE": [0.21, 0.21, 13.0, 13.1, 13.1], "log10_prefactor": 17.6}, {"step": "Al(CH2CHCH2)* + H* → AlH(CH2CHCH2)*", "times": "2", "rev-vdW-DF2": [0.16, 0.32, 9.5, 10.0, 10.4], "r²SCAN+rVV10": [0.13, 0.3, 9.7, 10.2, 10.5], "optB88-vdW": [0.17, 0.35, 9.2, 9.8, 10.2], "RPBE": [0.16, 0.33, 9.4, 10.0, 10.4], "bonds_at_the_saddle": "Al–H 2.87 Å", "log10_prefactor": 12.8}, {"step": "AlH(CH2CHCH2)* + H* → AlH2(CH2CHCH2)*", "times": "2", "rev-vdW-DF2": [0.22, 0.34, 11.0, 11.6, 12.1], "r²SCAN+rVV10": [0.25, 0.39, 10.4, 11.2, 11.7], "optB88-vdW": [0.12, 0.25, 11.9, 12.4, 12.7], "RPBE": [-0.16, 0.0, 13.0, 13.1, 13.1], "bonds_at_the_saddle": "Al–H 2.81 Å", "log10_prefactor": 14.6}, {"step": "AlH2(CH2CHCH2)* → AlH2(CH2CHCH2)(g)", "times": "2", "rev-vdW-DF2": [3.72, 3.72, -21.6, -14.9, -10.2], "r²SCAN+rVV10": [4.26, 4.26, -27.3, -19.6, -14.2], "optB88-vdW": [3.56, 3.56, -19.9, -13.5, -9.0], "RPBE": [2.96, 2.96, -13.5, -8.2, -4.5], "log10_prefactor": 17.8}, {"step": "2 H* → H2*, with no saddle by assumption", "times": "29/2", "note": "Many starts of H2* fell apart as they relaxed on the learned potential PET-MAD, so the simulation lets it split and rejoin with no saddle, beside any path that has one. DFT didn't test that.", "reaction_energy_eV": {"rev-vdW-DF2": 1.2, "r²SCAN+rVV10": 1.43, "optB88-vdW": 1.09, "RPBE": 1.04}}, {"step": "H2* → H2(g)", "times": "29/2", "rev-vdW-DF2": [0.04, 0.04, 11.7, 11.6, 11.5], "r²SCAN+rVV10": [0.04, 0.04, 11.7, 11.6, 11.5], "optB88-vdW": [0.06, 0.06, 11.5, 11.5, 11.4], "RPBE": [-0.01, 0.0, 12.2, 12.0, 11.9], "log10_prefactor": 11.9}]}]}, "competing_reactions": {"fastest_steps_of_each_reactant_and_ligand": {"Ir(CH2CHCH2)(CO)3*": [{"step": "Ir(CH2CHCH2)(CO)3* → Ir(CO)3* + CH2CHCH2*", "values": "as above"}, {"step": "Ir(CH2CHCH2)(CO)3* → Ir(CH2CHCH2)(CO)2* + CO*", "rev-vdW-DF2": [-0.88, 0.51, 7.7, 8.6, 9.2], "r²SCAN+rVV10": [-1.01, 0.5, 7.8, 8.7, 9.3], "optB88-vdW": [-0.86, 0.53, 7.5, 8.4, 9.1], "RPBE": [-1.22, 0.48, 8.0, 8.9, 9.4], "bonds_at_the_saddle": "Ir–C 2.60 Å", "log10_prefactor": 13.1}, {"step": "Ir(CH2CHCH2)(CO)3* + H* → Ir(CO)3* + CH3CHCH2*", "note": "Its top isn't a converged saddle, but is held where a learned potential's was.", "rev-vdW-DF2": [-0.2, 0.77, 5.9, 7.2, 8.2], "r²SCAN+rVV10": [-0.17, 0.87, 4.8, 6.3, 7.4], "optB88-vdW": [-0.24, 0.71, 6.6, 7.8, 8.7], "RPBE": [-0.54, 0.64, 7.3, 8.4, 9.2], "log10_prefactor": 14.0}, {"step": "Ir(CH2CHCH2)(CO)3* → Ir(CH2CHCH2)(CO)3(g)", "rev-vdW-DF2": [3.61, 3.61, -17.9, -11.3, -6.7], "r²SCAN+rVV10": [4.06, 4.06, -22.7, -15.3, -10.1], "optB88-vdW": [3.5, 3.5, -16.7, -10.3, -5.9], "RPBE": [1.69, 1.69, 2.6, 5.6, 7.7], "log10_prefactor": 20.4}], "AlH3(N(CH3)3)*": [{"step": "AlH3(N(CH3)3)* → AlH2(N(CH3)3)* + H*, with no saddle by assumption", "values": "as above"}, {"step": "AlH3(N(CH3)3)* → AlH2(N(CH3)3)* + H*", "rev-vdW-DF2": [-0.14, 0.16, 11.9, 12.1, 12.3], "r²SCAN+rVV10": [-0.12, 0.18, 11.7, 12.0, 12.2], "optB88-vdW": [-0.15, 0.18, 11.7, 11.9, 12.1], "RPBE": [-0.15, 0.15, 12.0, 12.2, 12.3], "bonds_at_the_saddle": "Al–H 2.82 Å", "log10_prefactor": 13.5}, {"step": "AlH3(N(CH3)3)* → AlH3* + N(CH3)3*", "rev-vdW-DF2": [0.22, 0.89, 4.6, 6.2, 7.3], "r²SCAN+rVV10": [0.28, 1.0, 3.4, 5.2, 6.5], "optB88-vdW": [0.21, 0.88, 4.8, 6.3, 7.4], "RPBE": [0.37, 0.71, 6.5, 7.8, 8.6], "bonds_at_the_saddle": "Al–N 3.74 Å", "log10_prefactor": 14.0}, {"step": "AlH3(N(CH3)3)* → AlH3(N(CH3)3)(g)", "rev-vdW-DF2": [3.66, 3.66, -21.1, -14.5, -9.9], "r²SCAN+rVV10": [4.23, 4.23, -27.2, -19.5, -14.2], "optB88-vdW": [3.49, 3.49, -19.3, -13.0, -8.6], "RPBE": [2.75, 2.75, -11.4, -6.5, -3.1], "log10_prefactor": 17.7}], "CH2CHCH2*": [{"step": "CH2CHCH2* → CH2CHCH* + H*", "rev-vdW-DF2": [0.25, 0.9, 4.9, 6.3, 7.4], "r²SCAN+rVV10": [0.22, 0.88, 5.1, 6.5, 7.5], "optB88-vdW": [0.27, 0.94, 4.4, 6.0, 7.1], "RPBE": [0.29, 0.93, 4.6, 6.1, 7.2], "bonds_at_the_saddle": "C–H 1.45 Å", "log10_prefactor": 14.3}], "CO*": [{"step": "CO* → CO(g)", "values": "as above"}, {"step": "CO* → C* + O*", "rev-vdW-DF2": [1.5, 2.81, -17.1, -12.0, -8.4], "r²SCAN+rVV10": [1.54, 3.0, -19.1, -13.7, -9.8], "optB88-vdW": [1.4, 2.82, -17.2, -12.1, -8.5], "RPBE": [2.09, 3.19, -21.1, -15.4, -11.3], "bonds_at_the_saddle": "C–O 1.79 Å", "log10_prefactor": 12.7}], "N(CH3)3*": [{"step": "N(CH3)3* → CH3N(CH2)CH3* + H*", "rev-vdW-DF2": [-0.3, 0.74, 7.8, 9.0, 9.8], "r²SCAN+rVV10": [-0.42, 0.69, 8.3, 9.4, 10.1], "optB88-vdW": [-0.18, 0.87, 6.5, 7.9, 8.8], "RPBE": [-0.08, 0.67, 8.6, 9.6, 10.3], "bonds_at_the_saddle": "C–H 1.80 Å", "log10_prefactor": 15.5}, {"step": "N(CH3)3* → N(CH3)3(g)", "values": "as above"}]}, "the_precursor_alone": {"about": "One dose and purge of the precursor on the clean face at 400 °C, in rev-vdW-DF2's simulation.", "gases_given_off_less_taken_up_per_nm2": {"CO(g)": 67, "C2H2(g)": 28, "H2(g)": 28, "Ir(CH2CHCH2)(CO)3(g)": -22, "CH3CHCH2(g)": 0.038}, "left_on_each_nm2": {"C2*": 5.6, "Ir*": 0.068}, "one_of_its_routes": "Ir(CH2CHCH2)(CO)3(g) → Ir(s) + 3/2 C2H2(g) + 3 CO(g) + H2(g)", "steps": [{"step": "Ir(CH2CHCH2)(CO)3(g) → Ir(CH2CHCH2)(CO)3*", "values": "as above"}, {"step": "Ir(CH2CHCH2)(CO)3* → Ir(CO)3* + CH2CHCH2*", "values": "as above"}, {"step": "Ir(CO)3* → Ir(CO)2* + CO*", "values": "as above"}, {"step": "Ir(CO)2* → Ir(CO)* + CO*", "values": "as above"}, {"step": "CH2CHCH2* → CH2CHCH* + H*", "values": "as above"}, {"step": "CH2CHCH* → CHCHCH* + H*", "rev-vdW-DF2": [-0.42, 0.36, 10.5, 11.0, 11.4], "r²SCAN+rVV10": [-0.5, 0.29, 11.3, 11.7, 11.9], "optB88-vdW": [-0.4, 0.44, 9.7, 10.3, 10.8], "RPBE": [-0.44, 0.38, 10.3, 10.9, 11.2], "bonds_at_the_saddle": "C–H 1.51 Å", "log10_prefactor": 14.2}, {"step": "CHCHCH* → C2H2* + CH*", "rev-vdW-DF2": [0.21, 1.34, -0.8, 1.5, 3.2], "r²SCAN+rVV10": [0.02, 1.31, -0.5, 1.8, 3.4], "optB88-vdW": [0.35, 1.47, -2.3, 0.4, 2.2], "RPBE": [0.33, 1.5, -2.6, 0.1, 2.0], "bonds_at_the_saddle": "C–C 2.13 Å", "log10_prefactor": 13.3}, {"step": "Ir(CO)* → Ir* + CO*", "values": "as above"}, {"step": "CO* → CO(g)", "times": "3", "values": "as above"}, {"step": "2 CH* → C2H2*", "times": "1/2", "rev-vdW-DF2": [-1.17, 0.81, 3.3, 4.8, 5.9], "r²SCAN+rVV10": [-1.2, 0.86, 2.7, 4.4, 5.5], "optB88-vdW": [-1.25, 0.73, 4.1, 5.5, 6.5], "RPBE": [-1.05, 0.98, 1.5, 3.4, 4.7], "bonds_at_the_saddle": "C–C 2.18 Å", "log10_prefactor": 12.0}, {"step": "C2H2* → C2H2(g)", "times": "3/2", "rev-vdW-DF2": [2.75, 2.75, -11.4, -6.5, -3.0], "r²SCAN+rVV10": [3.1, 3.1, -15.1, -9.5, -5.6], "optB88-vdW": [2.6, 2.6, -9.8, -5.1, -1.8], "RPBE": [2.08, 2.08, -4.2, -0.5, 2.1], "log10_prefactor": 17.7}, {"step": "2 H* → H2*, with no saddle by assumption", "values": "as above"}, {"step": "H2* → H2(g)", "values": "as above"}, {"step": "Ir* → Ir(s)", "values": "as above"}]}, "by_thermodynamics": {"about": "Each reactant's most favourable overall reaction by itself or with the film, whatever its rate, among the calculated solids and this network's gases, by rev-vdW-DF2's free energy at 300 °C.", "Ir(CH2CHCH2)(CO)3": {"reaction": "2 IrAl(s) + Ir(CH2CHCH2)(CO)3(g) → Al2O3(s) + 3 Ir(s) + 19/4 C(s) + 5/4 CH4(g)", "electronic energy, and free energy at 200, 300 and 400 °C with each gas at 1 bar, in eV": {"rev-vdW-DF2": [-10.09, -9.28, -9.12, -8.95], "r²SCAN+rVV10": [-10.71, -9.9, -9.74, -9.56], "optB88-vdW": [-10.53, -9.72, -9.56, -9.38], "RPBE": [-6.9, -6.1, -5.93, -5.76]}, "agreement": "The functionals agree on the sign at 300 °C, where they differ by up to 3.81 eV, or 44% of its mean size."}, "AlH3(N(CH3)3)": {"reaction": "AlH3(N(CH3)3)(g) → AlN(s) + 3 CH4(g)", "electronic energy, and free energy at 200, 300 and 400 °C with each gas at 1 bar, in eV": {"rev-vdW-DF2": [-4.87, -5.97, -6.21, -6.44], "r²SCAN+rVV10": [-5.29, -6.39, -6.63, -6.86], "optB88-vdW": [-4.94, -6.04, -6.27, -6.5], "RPBE": [-4.98, -6.09, -6.32, -6.55]}, "agreement": "The functionals agree on the sign at 300 °C, where they differ by up to 0.42 eV, or 7% of its mean size."}}, "decomposition_in_the_gas": {"method": "Single points in Gaussian bases in our DFT code, on PBE0-D3(BJ) structures, for the single steps that a search with the learned potential OrbMol-v2 found likeliest. Saddles have transition-state theory's rates, and bonds that break without one a ceiling, from rejoining at every collision. The rates are for 10 Pa of the vapour in 100 Pa of N2, and are forward ones alone, so less is lost where the products rejoin. Surfaces, chains and routes of several steps aren't counted, and can be far faster. Against 5 measured rates of silanes' and aluminium alkyls' eliminations at high pressure, the rates were off by a mean factor of 18.1 in ωB97M-V, 19.8 in PBE0-D3(BJ) and 86.0 in r²SCAN-D4. As free-energy barriers, in ωB97M-V, 8 differences between them of over 0.2 eV (0.68 on average) were 29% off, and 100% had the right sign. So ωB97M-V missed our pass mark (tenfold, with differences under 50% off and 85% right in sign). No transition metal's rate was checked, nor the slowing at low pressure. These rates aren't in the simulation.", "Ir(CH2CHCH2)(CO)3": {"fastest_at_400_°C": "Ir(CH2CHCH2)(CO)3 → Ir(CH2CHCH2)(CO)2 + CO", "log10 of a ceiling on the calculated channels' forward rate per second at 200, 300 and 400 °C": {"ωB97M-V": [6.3, 6.6, 6.7], "PBE0-D3(BJ)": [5.6, 6.2, 6.6], "r²SCAN-D4": [5.3, 6.1, 6.5], "ωB97M(2)": [5.9, 6.4, 6.7], "CCSD(T)": [6.3, 6.7, 6.7]}}, "AlH3(N(CH3)3)": {"fastest_at_400_°C": "AlH3(N(CH3)3) → AlH3 + N(CH3)3", "log10 of a ceiling on the calculated channels' forward rate per second at 200, 300 and 400 °C": {"ωB97M-V": [2.3, 4.2, 5.3], "PBE0-D3(BJ)": [2.3, 4.2, 5.3], "r²SCAN-D4": [2.0, 4.1, 5.2], "ωB97M(2)": [2.2, 4.2, 5.3], "CCSD(T)": [2.1, 4.1, 5.3]}}}}, "simulated_growth": {"about": "Simulated every 25 °C. Growth is the metal's atoms a nm² in the last cycle, and counts from 0.15. It's unlimited, as in chemical vapour deposition, if it's over 30 or if a dose of the precursor by itself still deposits over a quarter as much after 200 to 1,900 s of it, on the shared steps, which lack any traps or routes that this cycle's add. That deposit may then still be changing, by tenfold or more. What one reactant deposits otherwise is named at about that share, and etching is a net loss of the metal. Such rates assume an endless supply of gas. Self-limited growth needn't be saturated, since the cycle may clear the residues that stop a reactant by itself. A window is where growth is self-limited, the metal's share of the deposit is within 9 at.% of the film's, the precursor doesn't go on depositing with its residues, and no foreign solid is named. One is named only if it's favoured at the end of every dose (in unlimited growth, of the precursor's), among the elements and the incomplete set of compounds, nearly all binary, that were calculated. The face also has to hold over one atom a nm² of each of its foreign elements, even if only in whole ligands, so a solid may be favoured within a window too. Of several, the one that gains most for each of its atoms is named, though another may be more stable. All four functionals put every checked deposition from a halide, a carbonyl or RuO4 too far uphill, by about half of its enthalpy's mean size, so a lack of growth, or etching, may be false even where they agree.", "doubt": "Any metal from the precursor by itself grows at this compound face's rates, though it would soon cover the face, so such growth may be false. The precursor's carbon has no sink in the model's main runs, so any that stays shuts the face, and limits the growth by assumption. A lack of deposition by the precursor alone, or a window's upper end, is therefore no sign that it's stable. In the other limit, if its carbon can also become graphite with no barrier, which may be too easy, the precursor alone first goes on depositing at 275 °C in rev-vdW-DF2. Only bare C atoms and chains become graphite, so any other fragments can jam the face, and delay that by over 100 K. In rev-vdW-DF2 at 300 to 400 °C a dose converts or removes nearly all of the main solid in the one layer within reach, so with a deeper reach it might go on.", "rev-vdW-DF2": {"outcomes": {"50 to 75 °C": "no growth of IrAl", "100 to 125 °C": "the cycles deposit an excess of the co-reactant's metal; the co-reactant by itself, from the clean face, goes on depositing its own metal", "150 to 200 °C": "the cycles deposit an excess of the co-reactant's metal, with solid C favoured; the co-reactant by itself, from the clean face, goes on depositing its own metal", "225 to 250 °C": "the cycles deposit an excess of the co-reactant's metal, off the film's composition, with solid C favoured; the co-reactant by itself, from the clean face, goes on depositing its own metal", "275 °C": "the cycles deposit an excess of the co-reactant's metal, off the film's composition, with solid AlN favoured; the co-reactant by itself, from the clean face, goes on depositing its own metal", "300 °C": "the cycles deposit an excess of the co-reactant's metal, off the film's composition, with solid AlN favoured; a dose converts or removes nearly all of the main solid within reach, so the amounts may depend on that assumed depth; the co-reactant by itself, from the clean face, goes on depositing its own metal", "325 to 400 °C": "the cycles deposit an excess of the co-reactant's metal, off the film's composition, with solid C favoured; a dose converts or removes nearly all of the main solid within reach, so the amounts may depend on that assumed depth; the co-reactant by itself, from the clean face, goes on depositing its own metal", "425 to 650 °C": "unlimited growth, off the film's composition, with solid C favoured; a dose converts or removes nearly all of the main solid within reach, so the amounts may depend on that assumed depth; the co-reactant by itself, from the clean face, goes on depositing its own metal"}, "°C": [100, 150, 200, 250, 300, 350, 400], "Ir in a cycle": [0.018, 0.051, 0.15, 2.1, 4.2, 6.0, 17], "Al in a cycle": [1.9, 61, 1400, 19000, 160000, 980000, 4500000], "Ir from the precursor alone, with no sink for its carbon": [0.013, 0, 0, 0.018, 0.082, 0.068, 0.028], "Ir from the precursor alone, if its residues can form solids, and its carbon graphite, with no barrier": [0.013, 0, 0, 0.018, 4.1, 5.8, 23], "atoms from AlH3(N(CH3)3) alone, in one dose after a long exposure of the clean face": [1.4, 62, 1400, 19000, 160000, 980000, 4500000], "still_changing_in_the_last_cycle": "125 °C", "C left in broken ligands by its first dose": [7.8, 12, 12, 12, 12, 11], "at_75_°C_where_the_cycles_give_no_growth": {"left_on_each_nm2": {"H*": 6.0, "Al*": 5.6}, "most_limiting_step": "Ir(CO)* → Ir* + CO*, in the dose and purge of AlH3(N(CH3)3). Its barrier on the bare face is 0.66 eV. Made ten times faster both ways, it raises the growth a few cycles later from 0.008 to 0.018, the most of 1 tried that pile up no residue. Over the last 20 of 200 more cycles the mean growth is 0.011 with that haste, and 0.006 without. It makes a bare adatom, which real growth may not need."}}, "r²SCAN+rVV10": {"outcomes": {"50 to 150 °C": "no growth of IrAl", "175 °C": "no growth of IrAl, with solid C favoured; the co-reactant by itself, from the clean face, goes on depositing its own metal", "200 to 225 °C": "growth, off the film's composition, with solid C favoured; the co-reactant by itself, from the clean face, goes on depositing its own metal", "250 to 300 °C": "the cycles deposit an excess of the co-reactant's metal, off the film's composition, with solid C favoured; the co-reactant by itself, from the clean face, goes on depositing its own metal", "325 to 425 °C": "the cycles deposit an excess of the co-reactant's metal, off the film's composition, with solid C favoured; a dose converts or removes nearly all of the main solid within reach, so the amounts may depend on that assumed depth; the co-reactant by itself, from the clean face, goes on depositing its own metal", "450 to 525 °C": "unlimited growth, off the film's composition, with solid C favoured; a dose converts or removes nearly all of the main solid within reach, so the amounts may depend on that assumed depth; the co-reactant by itself, from the clean face, goes on depositing its own metal", "550 to 650 °C": "unlimited growth, off the film's composition, with solid C favoured; the co-reactant by itself, from the clean face, goes on depositing its own metal"}, "°C": [100, 150, 200, 250, 300, 350, 400], "Ir in a cycle": [0, 0.035, 0.16, 0.27, 2.5, 4.6, 11], "Al in a cycle": [0, 0.035, 3.5, 59, 790, 7400, 48000], "Ir from the precursor alone, with no sink for its carbon": [0, 0.012, 0, 0.0068, 0.14, 0.1, 0.13], "Ir from the precursor alone, if its residues can form solids, and its carbon graphite, with no barrier": [0, 0.012, 0, 0.0068, 4.2, 5.1, 15], "atoms from AlH3(N(CH3)3) alone, in one dose after a long exposure of the clean face": [0, 0.071, 3.3, 59, 800, 7400, 48000], "earlier_cycles_that_did_grow_where_the_last_doesn't,_if_ten_or_more": {"150 °C": 13}, "C left in broken ligands by its first dose": [12, 12, 12, 12, 12], "at_175_°C_where_the_cycles_give_no_growth": {"left_on_each_nm2": {"Al*": 5.4, "H*": 4.8, "CHCHCH*": 3.9}, "most_limiting_step": "CH2CHCH* + H* → CH2CHCH2*, in the dose and purge of AlH3(N(CH3)3). Its barrier on the bare face is 0.66 eV. Made ten times faster both ways, it raises the growth a few cycles later from 0.14 to 0.23, the most of 16 tried that pile up no residue. Over the last 20 of 200 more cycles the mean growth is 0.23 with that haste, and 0.14 without."}}, "optB88-vdW": {"outcomes": {"50 °C": "no growth of IrAl", "75 to 150 °C": "the cycles deposit an excess of the co-reactant's metal; the co-reactant by itself, from the clean face, goes on depositing its own metal", "175 to 250 °C": "the cycles deposit an excess of the co-reactant's metal, off the film's composition, with solid C favoured; the co-reactant by itself, from the clean face, goes on depositing its own metal", "275 to 300 °C": "the cycles deposit an excess of the co-reactant's metal, off the film's composition, with solid AlN favoured; the co-reactant by itself, from the clean face, goes on depositing its own metal", "325 °C": "the cycles deposit an excess of the co-reactant's metal, off the film's composition, with solid AlN favoured; a dose converts or removes nearly all of the main solid within reach, so the amounts may depend on that assumed depth; the co-reactant by itself, from the clean face, goes on depositing its own metal", "350 to 475 °C": "the cycles deposit an excess of the co-reactant's metal, off the film's composition, with solid C favoured; a dose converts or removes nearly all of the main solid within reach, so the amounts may depend on that assumed depth; the co-reactant by itself, from the clean face, goes on depositing its own metal", "500 to 525 °C": "unlimited growth, off the film's composition, with solid C favoured; a dose converts or removes nearly all of the main solid within reach, so the amounts may depend on that assumed depth; the co-reactant by itself, from the clean face, goes on depositing its own metal", "550 to 650 °C": "the cycles deposit an excess of the co-reactant's metal, off the film's composition, with solid C favoured; a dose converts or removes nearly all of the main solid within reach, so the amounts may depend on that assumed depth; the co-reactant by itself, from the clean face, goes on depositing its own metal"}, "°C": [100, 150, 200, 250, 300, 350, 400], "Ir in a cycle": [0.091, 0.15, 0.23, 0.84, 4.8, 7.1], "Al in a cycle": [7.2, 240, 5100, 60000, 460000, 2600000, 11000000], "Ir from the precursor alone, with no sink for its carbon": [0.013, 0, 0, 0, 0.08, 0.12, 0], "Ir from the precursor alone, if its residues can form solids, and its carbon graphite, with no barrier": [0.013, 0, 0, 0, 0.083, 8.1], "atoms from AlH3(N(CH3)3) alone, in one dose after a long exposure of the clean face": [6.7, 240, 5100, 60000, 460000, 2600000, 11000000], "C left in broken ligands by its first dose": [0.3, 6.4, 12, 12, 12, 10, 8.0], "at_50_°C_where_the_cycles_give_no_growth": {"left_on_each_nm2": {"H*": 5.8, "Al*": 4.0, "Ir(CH2CHCH2)(CO)*": 2.9}, "most_limiting_step": "CO* → CO(g), in the dose and purge of Ir(CH2CHCH2)(CO)3. Its barrier on the bare face is 2.11 eV. Made ten times faster both ways, it raises the growth a few cycles later from 0.00033 to 0.00063, the most of 3 tried that pile up no residue. Over the last 20 of 200 more cycles the mean growth is 0.00056 with that haste, and 0.00031 without."}}, "RPBE": {"outcomes": {"50 °C": "no growth of IrAl", "75 °C": "no growth of IrAl; the co-reactant by itself, from the clean face, goes on depositing its own metal", "100 to 125 °C": "the cycles deposit an excess of the co-reactant's metal, with solid C favoured; the co-reactant by itself, from the clean face, goes on depositing its own metal", "150 to 300 °C": "the cycles deposit an excess of the co-reactant's metal, off the film's composition, with solid C favoured; the co-reactant by itself, from the clean face, goes on depositing its own metal", "325 °C": "the cycles deposit an excess of the co-reactant's metal, off the film's composition, with solid C favoured; a dose converts or removes nearly all of the main solid within reach, so the amounts may depend on that assumed depth; the co-reactant by itself, from the clean face, goes on depositing its own metal", "350 °C": "unlimited growth, off the film's composition, with solid C favoured; a dose converts or removes nearly all of the main solid within reach, so the amounts may depend on that assumed depth; the co-reactant by itself, from the clean face, goes on depositing its own metal", "375 to 450 °C": "the cycles deposit an excess of the co-reactant's metal, off the film's composition, with solid C favoured; a dose converts or removes nearly all of the main solid within reach, so the amounts may depend on that assumed depth; the co-reactant by itself, from the clean face, goes on depositing its own metal", "475 to 600 °C": "unlimited growth, off the film's composition, with solid C favoured; a dose converts or removes nearly all of the main solid within reach, so the amounts may depend on that assumed depth; the co-reactant by itself, from the clean face, goes on depositing its own metal", "625 to 650 °C": "the cycles deposit an excess of the co-reactant's metal, off the film's composition, with solid C favoured; a dose converts or removes nearly all of the main solid within reach, so the amounts may depend on that assumed depth; the co-reactant by itself, from the clean face, goes on depositing its own metal"}, "°C": [100, 150, 200, 250, 300, 350, 400], "Ir in a cycle": [0.059, 2.4, 2.5, 6.4], "Al in a cycle": [2.5, 100, 2400, 30000, 250000, 1400000, 6400000], "Ir from the precursor alone, with no sink for its carbon": [0.014, 0, 0.019, 0, 0.06, 0.89, 0], "Ir from the precursor alone, if its residues can form solids, and its carbon graphite, with no barrier": [0.014, 0, 0.019, 0, 0.06, 1.9, 7.1], "atoms from AlH3(N(CH3)3) alone, in one dose after a long exposure of the clean face": [2.5, 100, 2400, 30000, 250000, 1400000, 6400000], "still_changing_in_the_last_cycle": "75 and 175 °C", "C left in broken ligands by its first dose": [12, 12, 12, 7.0], "at_75_°C_where_the_cycles_give_no_growth": {"most_limiting_step": "The face is still slowly filling with C, of which the doses remove less than they bring."}}, "rev-vdW-DF2, if every adsorbate crowds every other": {"50 to 150 °C": "the cycles deposit an excess of the co-reactant's metal; the co-reactant by itself, from the clean face, goes on depositing its own metal", "175 °C": "the cycles deposit an excess of the co-reactant's metal, off the film's composition; the co-reactant by itself, from the clean face, goes on depositing its own metal", "200 to 225 °C": "the cycles deposit an excess of the co-reactant's metal, off the film's composition, with solid C favoured; the co-reactant by itself, from the clean face, goes on depositing its own metal", "250 to 350 °C": "the cycles deposit an excess of the co-reactant's metal, off the film's composition; the co-reactant by itself, from the clean face, goes on depositing its own metal", "375 to 400 °C": "the cycles deposit an excess of the co-reactant's metal, off the film's composition; a dose converts or removes nearly all of the main solid within reach, so the amounts may depend on that assumed depth; the co-reactant by itself, from the clean face, goes on depositing its own metal", "425 to 650 °C": "unlimited growth, off the film's composition, with solid C favoured; a dose converts or removes nearly all of the main solid within reach, so the amounts may depend on that assumed depth; the co-reactant by itself, from the clean face, goes on depositing its own metal"}}, "one_simulated_cycle": {"about": "Cycle 27 of rev-vdW-DF2's simulation at 225 °C, on each nm². Only the largest amounts are given.", "doses": [{"dose": "Ir(CH2CHCH2)(CO)3", "gases_given_off_less_taken_up": {"CO(g)": 2.2, "Ir(CH2CHCH2)(CO)3(g)": -0.72, "H2(g)": 0.52, "N(CH3)3(g)": 0.21, "C2H2(g)": 0.049}, "left_after_its_purge": {"Al*": 16, "AlH*": 4.5, "CHCHCH*": 3.8, "Al(CH2CHCH2)*": 0.52, "Al(N(CH3)3)*": 0.41, "CH3NC*": 0.092}, "change_in_solids": {"Al(s)": -2.9, "Ir2Al9(s)": 0.36}}, {"dose": "AlH3(N(CH3)3)", "gases_given_off_less_taken_up": {"H2(g)": 8300, "AlH3(N(CH3)3)(g)": -5500, "N(CH3)3(g)": 5500, "AlH2(CH2CHCH2)(g)": 0.52, "CH4(g)": 0.2, "CH3CHCH2(g)": 0.15, "HCN(g)": 0.073}, "left_after_its_purge": {"Al*": 16, "AlH*": 5.2, "CHCHCH*": 3.6, "Al(N(CH3)3)*": 0.63, "CN*": 0.14, "CH3N(CH)CH*": 0.053}, "change_in_solids": {"Al(s)": 5500}}]}, "simulated_window_up_to_400_°C": {"rev-vdW-DF2": "none", "r²SCAN+rVV10": "none", "optB88-vdW": "none", "RPBE": "none", "agreement": "No functional has one.", "rev-vdW-DF2, if every adsorbate crowds every other": "none"}}